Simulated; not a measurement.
{"formula": "CaNpF6", "space_group": "Fm-3m", "property": "relaxed structure and formation energy", "method": {"name": "r²SCAN+U (U = 1 eV on Np)", "program": "dft", "known_error": "On 18 oxides and halides of Np and Pu in our tests, each left out of the fit of its elements' energies, it missed measured formation enthalpies by 0.04 eV per atom on average, but, partly against estimated enthalpies, it put some halides 0.05 to 0.27 too low."}, "notes": ["A learned potential took the relaxation's first steps, and DFT finished it. No distortion of lower symmetry was looked for, except any that an order of spins or orbitals brings, so the crystal may be unstable against one.", "The values with spin–orbit coupling rest on a further run, with no atom moved and the spins started along c. All the others leave it out.", "The hull is built from a list of measured and predicted phases of these elements, in the same method. Most of those were relaxed by a learned potential and then loosely by DFT, which in a few left the potential's cell as it was.", "The energies of the metals with a U, and of O₂, F₂ and Cl₂, each have a shift that is fitted to measured formation enthalpies.", "In our tests on halides, partly against estimated enthalpies, the method favoured trivalent Np too much, by up to 0.25 eV per atom, which bears on the energy above the hull.", "The formation energy is relative to fcc Ca, Np's fitted energy and F₂'s fitted energy.", "The moments on neptunium are the spins alone, without the orbital moment, which opposes the spin and is usually as large or larger. The real moments on neptunium, and their order, may be quite different, or they may vanish.", "Neptunium has no stable isotope, so this crystal is radioactive.", "The formation energy isn't corrected for spin–orbit coupling.", "In our tests on NpO₂ and PuO₂, the gap in r²SCAN+U was 0.9 to 1.4 eV too narrow (against the measured gaps in McCleskey et al., J. Appl. Phys. 113, 013515, 2013).", "With spin–orbit coupling a gap in r²SCAN+U is usually too narrow, so it needn't be nearer the real one than the gap without.", "r²SCAN+U can choose the wrong magnetic order, or give one to a crystal that really has none."], "caution": "Some of these results are doubtful; see the notes after them.", "structure": {"cell": {"a": 8.85}, "sites": [["Ca", "4a", 0, 0, 0], ["Np", "4b", 0.5, 0.5, 0.5], ["F", "24e", 0.2544, 0, 0]], "relaxed_in": "r²SCAN+U (U = 1 eV on Np)", "before_relaxation": {"source": "a calculated one from the Open Quantum Materials Database", "left_out_as_compressed": true, "compared_with": "the relaxed cell, which is over 3% larger"}}, "values": {"formation_energy_eV_per_atom": -4.026, "energy_above_hull_meV_per_atom": 75, "band_gap_eV": 3.01, "gap_is_direct": false, "least_direct_gap_eV": 3.02, "density_g_per_cm3": 3.75, "volume_Å3_per_atom": 21.66, "magnetic_order": "ferromagnetic", "kind_of_order_is_decided_in_this_method": false, "net_moment_μB_per_formula_unit": 3.0, "band_gap_with_spin_orbit_eV": 2.77, "dimensions_of_bonding": 3, "is_polar": false, "nearest_neighbours_Å": {"Np–F": 2.17, "Ca–F": 2.25}, "neighbours": {"Ca": "6 F at 2.25 Å [CaF₆ octahedron]", "Np": "6 F at 2.17 Å [NpF₆ octahedron]", "F": "1 Np at 2.17 Å and 1 Ca at 2.25 Å"}, "lowest_mixture_of_other_formulas": [{"formula": "NpF4", "space_group": "C2/c", "share_of_atoms": 0.625, "formation_energy_eV_per_atom": -3.96, "structure_is_from": "OQMD"}, {"formula": "CaF2", "space_group": "Fm-3m", "share_of_atoms": 0.375, "formation_energy_eV_per_atom": -4.259, "structure_is_from": "the Materials Project"}], "energy_above_that_mixture_meV_per_atom": 46}, "notes_on_the_results": {"notes": ["The lowest orders that were compared lie within 1 meV per magnetic atom of each other, so in this method the crystal would order only below about 10 K, if at all, unless other pairs of spins couple more strongly.", "Through its 6 F, Ca shares corners with 6 Np. Through its 6 F, Np shares corners with 6 Ca.", "The crystal lies 75 meV per atom above another structure of this formula, one from our own calculations in space group Pmn2_1. That structure has a formation energy of −4.101 eV per atom and 12.8 Å³ per atom, and is listed with 16 atoms in its primitive cell. On its own mesh of k-points, that structure's gap is 2.4 eV in r²SCAN+U (a full calculation may find another magnetic order, and a gap that differs by about 1 eV).", "The relaxed crystal is itself among the listed phases, one from OQMD.", "The magnetic order is undecided, since the lowest states are too close to rank with confidence.", "Occupations of the f shells' natural orbitals, out of 1 for each spin, with U = 1 eV on Np: Np, majority 1.00 × 3, 0.11 × 3, 0.00 and minority 0.09 × 3, 0.03 × 3, 0.00. These 5f orbitals are found without spin–orbit coupling, which would mix them, so the real states are combinations of them.", "The electrons with a U may settle in several states, and this is the lowest that a search found in this cell.", "The band gap is indirect, from L to Γ. Both edges of the gap belong to the majority spin. The least direct gap within one spin lies at L."]}, "run_times": {"relaxation_and_ground_state": ["The learned potential PET-OMat, first guess at the structure, which DFT may not use (8 atoms): 8 s on 4 vCPUs (AMD EPYC).", "r²SCAN+U single point, 11 runs: from 4 s (8 atoms, 3×3×3 k-mesh, spin-polarised, light settings) to 30 s (16 atoms, 32 k-points, spin-polarised, light settings) on 4 vCPUs, summing to 2.5 min.", "r²SCAN+U search for the lowest filling of the orbitals, 2 runs (8 atoms, 16 k-points, spin-polarised, light settings): 6 to 27 s each on 4 vCPUs.", "r²SCAN+U relaxation (8 atoms, 4×4×4 k-mesh, spin-polarised, 4 steps): 30 s on 4 vCPUs (Intel Xeon).", "r²SCAN+U single point with band energies, 3 runs (8 atoms, spin-polarised): from 11 s (6×6×6 k-mesh, bands at 33 k-points) to 15 s (4×4×4 k-mesh, bands at 9 k-points) on 4 vCPUs, summing to 39 s.", "r²SCAN+U+SOC single point with band energies (8 atoms, 4×4×4 k-mesh, bands at 9 k-points): 85 s on 4 vCPUs (Intel Xeon).", "r²SCAN+U+SOC single point with band energies (8 atoms, 4×4×4 k-mesh, with a search for the band edges over many further k-points): 62 s on 16 vCPUs (Intel Xeon).", "Together these used 40 vCPU-minutes."]}}